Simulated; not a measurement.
{"formula": "La4O4Se2S", "space_group": "Amm2", "property": "surface energy and band edges", "of": {"face": "(1 0 2)", "terminations": ["O, with La at 0.27 Å beneath it as cut", "O, with LaS at 0.64 Å beneath it as cut"]}, "method": {"name": "r²SCAN on a slab", "program": "dft"}, "notes": ["The cut breaks 4.6 La–O (2.38 to 2.44 Å), 4.6 La–S (3.18 Å) and 4.6 La–Se (3.22 Å) bonds per nm², besides 2.3 Se–S (3.08 Å) contacts, for the two new faces together.", "The slab's two sides differ, so its energy and stress are their means, and any pair of numbers is in the order of the terminations.", "The slab is bare and stoichiometric. A learned potential (PET-OMat) chose its cut.", "The remaining notes are on the crystal's structure and ground state.", "The gap in r²SCAN is typically 20 to 30% too narrow, by our tests."], "caution": "Some of these results are doubtful; see the notes after them.", "values": {"mean_surface_energy_J_per_m2": null, "ionisation_energy_eV": null, "electron_affinity_eV": null}, "structure": {"cell": {"a": 8.497, "b": 4.082, "c": 13.141}, "sites": [["La", "2a", 0, 0, 0], ["La", "2b", 0.5, 0, 0.0249], ["La", "4c", 0.2326, 0, 0.6913], ["O", "2a", 0, 0, 0.5889], ["O", "2b", 0.5, 0, 0.6232], ["O", "4c", 0.2415, 0, 0.0948], ["Se", "4c", 0.3543, 0, 0.3633], ["S", "2a", 0, 0, 0.3149]], "relaxed_in": "r²SCAN", "starting_structure": "a calculated one, made by putting other elements into a structure from the Materials Project or the Crystallography Open Database and relaxing it with the learned potential PET-OMat", "slab": {"atoms": 33, "thickness_A": 15.6, "surface_cell": {"a": 4.08, "b": 10.93, "gamma": 79.2}}}, "ground_state": {"method": "r²SCAN", "program": "dft", "energy_above_hull_meV_per_atom": 2, "magnetic_order": "none"}, "notes_on_the_results": {"notes": ["As cut, the slab has an electric field inside, from a polar cut or from charge that passes between its sides, and it wasn't relaxed. Another termination of this face needn't have one. Such a field tilts a slab's levels, and makes its energy depend on its thickness. So its figures are unreliable, and none is given as a value."], "on_the_method": {"known_error": "None applies, since it gives no value."}}, "run_times": {"this_property": ["The learned potential PET-OMat, first guess at the structure, which DFT may not use (11 atoms): 8 s on 4 vCPUs (AMD EPYC).", "The learned potential PET-OMat, screening and relaxations of candidate slabs, 5 runs (at most 128 atoms): from 42 s (1 face) to 5.1 min (13 faces) on 16 vCPUs, summing to 9.8 min.", "r²SCAN single point, 21 runs: from 20 s (33 atoms, 15 k-points, cell with vacuum) to 12 min (110 atoms, 28 k-points, cell with vacuum) on 16 vCPUs, summing to 45 min.", "r²SCAN single point, 12 runs: from 13 s (11 atoms, 45 k-points) to 1.8 min (33 atoms, 10 k-points, cell with vacuum) on 4 vCPUs, summing to 6.9 min.", "r²SCAN relaxation in a fixed cell (44 atoms, 8 k-points, cell with vacuum, 7 steps): 89 s on 4 vCPUs (AMD EPYC 9R45).", "r²SCAN relaxation in a fixed cell, 3 runs (cell with vacuum): from 66 s (66 atoms, 8 k-points, 7 steps) to 2.0 min (88 atoms, 4 k-points, 6 steps) on 16 vCPUs (Intel Xeon), summing to 4.2 min.", "r²SCAN single point with band energies, 2 runs (cell with vacuum): 2.5 min (66 atoms, 10 k-points, bands at 21 k-points) and 4.6 min (88 atoms, 6 k-points, bands at 14 k-points) on 16 vCPUs (Intel Xeon).", "r²SCAN single point with band energies, 2 runs (11 atoms, bands at 1 k-point): 8 s (48 k-points) and 9 s (45 k-points) on 4 vCPUs (Intel Xeon).", "HSE06 single point with band energies (11 atoms, 48 k-points, bands at 1 k-point): 32 s on 16 vCPUs (AMD EPYC).", "HSE06 single point, 2 runs (cell with vacuum): 73 s (55 atoms, 2 k-points) and 78 s (44 atoms, 3 k-points) on 16 vCPUs (Intel Xeon).", "Together these used 19 vCPU-hours.", "These runs were for 8 cuts of its faces together."]}}